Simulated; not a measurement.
{"property": "core-level binding energies and their shifts (XPS)", "surface": "GaN(10-10), with one NH₂ on each top Ga and one H on each top N", "species": "CO (carbon monoxide), after a reaction on the surface. It has become CH2NO (with NH2 from the slab, bonded to the surface's Ga). Within the slab 1 Ga–N bond opened.", "structure_from": "r²SCAN+rVV10 in our DFT code relaxed it, after a search with a learned potential. That search was for the whole adsorbate and met this product on the way, so other products may lie lower, and the barrier to it wasn't calculated. In that functional it lies at -0.56 eV from the clean slab and the free adsorbate.", "series": ["Core levels of the products of the adsorption of CO on GaN(10-10), changing how the surface is ended"], "slab": "The slab was cut from the bulk crystal, with 4 bilayers and the same ending on its back. That and the lowest 2 bilayers are held. The best arrangements from annealing with the learned potential PET-MAD-S were at most 0.01 eV lower in DFT. Here its cell has 48 Ga, 60 N, 36 H, C and O in all, on 0.99 nm², which makes 1.01 of the added species per nm².", "definition": "A binding energy is the energy that takes one electron out of that atom's core shell, with the other electrons relaxed and the nuclei held, as in the main line of an X-ray photoelectron spectrum (XPS). It counts from the clean face's vacuum level, with the substrate's own lines held where they are on the clean face, as spectra are aligned in practice. A measured spectrum counts from the sample's Fermi level, and so lies several eV lower, so it's the distances between the lines here, the substrate's included, that compare with one. A shift is this line less the other, so that a positive one is a higher binding energy. Its initial-state part is the change in the depth of the shell's Kohn–Sham level without a hole, and its final-state part is the rest, which is negative where the hole is better screened. Satellites, multiplets and vibrations are left out.", "method": "Plane-wave PAW DFT in VASP 6.6.1, in r²SCAN, HSE06 and PBEsol, all on that one structure, with a cutoff of 450 eV, real-space projectors, Gaussian smearing of 0.05 eV, the Γ point, and the Coulomb kernel cut off across the vacuum. The PAW files are Ga_d, N_GW, H, C and O. Each energy is the difference of two self-consistent total energies, with and without the hole (ΔSCF). The hole is spherical and has no spin, and the rest of the core is frozen. The runs have no spin. The electron leaves the slab. Our own classical correction turns the thin slab, with a hole in every cell, into a thick solid with one hole. It treats the hole as a charge in a layered dielectric (after Komsa and Pasquarello, Phys. Rev. Lett. 110, 095505, 2013), whose permittivity is the slab's own answer to a field in r²SCAN. With a hole the bands' fillings are held, with few or no empty bands, so VASP's warnings of too few bands and of their order are expected. The energy is minimised until a step gains under 3 meV, or for at most 16 steps (twice, if those still gain over 30), in PBEsol from the ground state's orbitals, and then in each other functional from the last one's. That aims at the state which grows out of the ground state, though where the hole pulls an empty level down, electrons can drift into it. Charges are Bader's, from critic2, and count the hole's own. They're only a rough guide to a shift, since a hole makes its atom's basin swell, and the border between two atoms of one element moves easily. So a species' gain of Bader electrons overstates what the hole draws from the slab, most of all where its atom is bonded to the surface. A bond here is a distance within about 0.4 Å of the sum of two covalent radii.", "scale": "The calculation gives only differences, so each functional is made to match one measured line of each element, which no shift depends on: C 1s at 290.84 eV in CH4 gas (as given by Wang and Chong, 2025); O 1s at 539.9 eV in H2O gas (as given by Ozaki et al., 2016); Ga 2p3/2 at 1116.4 eV from the Fermi level in gallium (as given by the X-Ray Data Booklet), with HSE06 made to match r²SCAN on GaMe3 gas instead; N 1s at 405.52 eV in NH3 gas (as given by Jana and Herbert, 2023). ", "known_errors": "Our lab check was on OH, water and small molecules on oxides, half of them on TiO₂. r²SCAN missed 14 measured shifts between two lines of one element in one sample by 0.30 eV on average, or 11% of their mean size (HSE06 by 0.31 eV and PBEsol by 0.29 eV), and by 1.1 at most, and had the right sign in 14 of the 14 of 0.2 eV or more. It missed 4 distances between lines of unlike elements by 0.34 eV on average, or 0.16% (HSE06 by 0.26 eV and PBEsol by 0.53 eV), and by 0.5 at most. That met our own marks. It had no case like this one, with such a species on this sort of substrate, so these values' errors may be larger. The scale of Ga is set in a metallic crystal, and carries over to other materials less well. On such scales r²SCAN's binding energies of gases were off from measurements by -0.1 to +0.1 eV for Sn, -1.2 to -0.3 eV for Ti, -1.1 to -0.3 eV for Cr, +0.3 to +0.4 eV for Fe and +0.2 to +0.9 eV for Co (at most 0.3%), and no other element was tested. A distance between such a line and another element's has that error too, and shifts between like compounds should be surer. On the molecules by which we chose the PAW files, r²SCAN's shifts differed on average from those of all-electron PySCF, whose whole core relaxes, by 0.05 eV for C (1%; 10 molecules; 0.03 eV in the final-state part alone), 0.03 eV for O (2%; 8 molecules; 0.05 eV in the final-state part alone), 0.04 eV for Ga (2%; 4 molecules; 0.29 eV in the final-state part alone) and 0.04 eV for N (1%; 8 molecules; 0.02 eV in the final-state part alone). In tests on a few insulators and semiconductors, a line moved by 0.03 eV on average and 0.16 at most with the holes twice as far apart, at the same coverage (21 holes, in PBEsol); by 0.03 eV on average and 0.10 at most with a thicker slab (9 holes, in PBEsol); by 0.01 eV on average and 0.08 at most with a finer k-mesh (15 holes, in PBEsol); by 0.03 eV on average and 0.13 at most with a cutoff of 600 eV and exact projectors (9 holes, in r²SCAN). Between our thin slabs of one compound, the distance of the substrate's own lines from each other varies by up to about 0.4 eV (0.7 in SrTiO₃). No shift of a surface species from a free molecule was checked against measurements, and such a one also has the error of the face's vacuum level. The lines are for this coverage, and include the field of the species in the other cells. In three PBEsol tests outside metals, a quarter of the coverage moved a line by 0.14 to 0.37 eV, or 14 to 27% of the species' change to the vacuum level. A line also depends on its structure: bonds 0.02 Å shorter moved one molecule's Hf 4f by 0.22 eV.", "substrate": {"about": "Its own lines are of a hole on one atom near the clean slab's middle, which is only 6 Å under its outermost atoms, moved by their initial-state shifts to the mean of that element's atoms there.", "binding_energy_eV": {"Ga 2p3/2": {"r²SCAN": 1121.02, "HSE06": 1121.1, "PBEsol": 1120.82}, "N 1s": {"r²SCAN": 401.07, "HSE06": 401.18, "PBEsol": 401.23}}, "electronic_permittivity_in_the_slab's_middle_in_r²SCAN": 5.3, "change_of_the_vacuum_level_from_the_clean_face's_in_r²SCAN_eV": 0.21}, "lines": [{"line": "C 1s", "atom": "C1", "which_is": "C in CO, bonded to O, and to N and Ga of the surface", "atoms_like_it_with_itself": 1, "bond_lengths_ang": {"O": [1.23], "surface N": [1.37], "surface Ga": [2.03]}, "height_over_the_clean_face's_outermost_heavy_atom_ang": 0.3, "doubt": "Its energy was slow to settle, probably as electrons drifted into a level that the hole pulls down. So every functional's value may include some or all of that transfer, and a measured line may be split, or lie higher. ", "binding_energy_eV": {"r²SCAN": 291.02, "HSE06": 291.26, "PBEsol": 290.98}, "shifts": [{"from": "free CO's C bonded to O", "eV": {"r²SCAN": -5.32, "HSE06": -5.25, "PBEsol": -5.41}, "initial-state_part_in_r²SCAN_eV": -0.98, "final-state_part_in_r²SCAN_eV": -4.34}], "in_r²SCAN": {"bader_charge_without_and_with_the_hole_e": [1.13, 0.22], "species'_gain_of_bader_electrons_with_the_hole": 1.17, "correction_for_the_hole's_images_already_included_eV": 3.72}}, {"line": "O 1s", "atom": "O2", "which_is": "O in CO, bonded to C", "atoms_like_it_with_itself": 1, "bond_lengths_ang": {"C": [1.23]}, "hydrogen_bonds": ["accepted from N, 2.08 Å from the H"], "height_over_the_clean_face's_outermost_heavy_atom_ang": 0.9, "binding_energy_eV": {"r²SCAN": 535.37, "HSE06": 535.36, "PBEsol": 535.43}, "shifts": [{"from": "free CO's O bonded to C", "eV": {"r²SCAN": -7.29, "HSE06": -7.25, "PBEsol": -7.32}, "initial-state_part_in_r²SCAN_eV": -3.82, "final-state_part_in_r²SCAN_eV": -3.47}], "in_r²SCAN": {"bader_charge_without_and_with_the_hole_e": [-1.21, -0.71], "species'_gain_of_bader_electrons_with_the_hole": 0.52, "correction_for_the_hole's_images_already_included_eV": 3.82}}, {"line": "Ga 2p3/2", "atom": "Ga3", "which_is": "surface Ga bonded to 3 N, and to C of the species", "atoms_like_it_with_itself": 1, "bond_lengths_ang": {"N": [1.95, 1.95, 1.96], "species C": [2.03]}, "height_over_the_clean_face's_outermost_heavy_atom_ang": -1.7, "binding_energy_eV": {"r²SCAN": 1121.12, "HSE06": 1121.21, "PBEsol": 1120.91}, "shifts": [{"from": "the substrate's own line", "eV": {"r²SCAN": 0.09, "HSE06": 0.11, "PBEsol": 0.09}, "initial-state_part_in_r²SCAN_eV": 0.06, "final-state_part_in_r²SCAN_eV": 0.03}], "in_r²SCAN": {"bader_charge_without_and_with_the_hole_e": [1.5, 1.78], "correction_for_the_hole's_images_already_included_eV": 3.5}}, {"line": "N 1s", "atom": "N4", "which_is": "surface N bonded to 2 H, and to C of the species", "atoms_like_it_with_itself": 1, "bond_lengths_ang": {"H": [1.02, 1.03], "species C": [1.37]}, "hydrogen_bonds": ["accepted from N, 2.39 Å from the H", "donated to N, 2.01 Å from the H"], "height_over_the_clean_face's_outermost_heavy_atom_ang": 0.9, "binding_energy_eV": {"r²SCAN": 403.69, "HSE06": 403.73, "PBEsol": 403.68}, "shifts": [{"from": "the substrate's own line", "eV": {"r²SCAN": 2.62, "HSE06": 2.55, "PBEsol": 2.44}, "initial-state_part_in_r²SCAN_eV": 0.88, "final-state_part_in_r²SCAN_eV": 1.74}], "in_r²SCAN": {"bader_charge_without_and_with_the_hole_e": [-1.36, -1.31], "correction_for_the_hole's_images_already_included_eV": 3.84}}], "agreement_of_the_functionals": {"shifts_whose_sign_they_agree_on": 3, "shifts_whose_sign_they_disagree_on": 0, "other_shifts_within_0.1_eV_of_zero_in_one_or_more": 1, "their_mean_span": "0.11 eV, or 3% of the shifts' mean size"}, "clean_face's_top_atoms'_binding_energies_in_r²SCAN_eV": ["N bonded to 2 H and Ga, 0.0 Å deep: 401.96", "Ga bonded to 4 N, 1.7 Å deep: 1121.12", "N bonded to H and 3 Ga, 1.8 Å deep: 401.97", "N bonded to 4 Ga, 2.7 Å deep: 401.12", "Ga bonded to 4 N, 2.7 Å deep: 1121.24"], "structure": {"about": "In Å, with z along the outward normal. The atoms with lines are numbered, and the rest of the species and the slab's nearest atoms follow.", "cell_ang": [[10.845, 0.0, 0.0], [-4.937, 9.095, 0.0], [0.0, 0.0, 26.0]], "atoms": ["C1 0.00 0.00 0.00", "O2 0.25 1.01 0.65", "Ga3 -0.18 0.23 -2.00", "N4 -0.02 -1.24 0.59", "H 0.03 -1.21 1.61", "H -0.73 -1.87 0.22", "N -1.27 -1.07 -2.97", "N -1.09 1.96 -2.14", "N 1.52 0.45 -2.95", "H 2.27 0.80 0.21", "H 1.22 -2.30 -1.15", "H -1.23 2.30 -1.18", "H -2.76 -1.27 0.44", "N -2.68 -1.98 -0.28", "N 3.10 1.15 -0.27", "Ga -0.33 -2.76 -3.00", "Ga -2.96 -1.30 -2.03", "Ga 2.46 -1.24 -2.99", "Ga -1.56 -0.50 -4.80", "Ga -2.81 1.80 -3.00", "Ga 2.65 1.74 -2.00", "Ga 1.23 1.02 -4.79", "Ga -0.01 3.31 -3.00", "N 1.39 -2.60 -2.12", "H 3.36 1.95 0.30", "H -1.59 -3.76 -1.18", "H 1.54 3.81 -1.17"]}, "run_times": ["the ground state of a slab in VASP, in PBEsol and then r²SCAN and then HSE06, with its answer to a field (146 atoms): 2,010 s on 16 vCPUs (Intel Xeon).", "a core hole of a slab in VASP, in PBEsol and then r²SCAN and then HSE06, 4 runs (146 atoms): 1,286 to 1,758 s each on 16 vCPUs (AMD EPYC, Intel Xeon)."]}